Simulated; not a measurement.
{"formula": "Ca2SnIrO6", "space_group": "P2_1/c", "property": "magnetic ordering temperature, exchange couplings and magnons", "method": {"name": "r²SCAN fit to collinear orders' energies, with a classical Monte Carlo", "program": "The DFT code and UppASD 6.0.2", "known_error": "On insulators in our tests, it came within a quarter of the measured ordering temperature for 8 of 17, and was mostly too high."}, "notes": ["The couplings are from the energies of collinear orders, with the relaxed crystal held. 18 runs were made, in cells of up to 40 atoms. The k-meshes have 36 to 72 points.", "The magnons are from linear spin-wave theory without anisotropy.", "The Curie–Weiss temperature is much rougher than an ordering temperature, and can have the wrong sign where couplings compete.", "A coupling's neighbours are the number of such pairs that an atom of its first site has, on average.", "With the same couplings, quantum spins S would have mean-field and Curie–Weiss temperatures (S + 1)/S times as large as these classical ones.", "The values leave out spin–orbit coupling.", "The remaining notes are on the crystal's structure and ground state.", "With spin–orbit coupling a gap in r²SCAN is usually too narrow, so it needn't be nearer the real one than the gap without.", "The magnetic orders were compared without spin–orbit coupling, which is strong on Ir, and can change which is lowest.", "r²SCAN can choose the wrong magnetic order, or give one to a crystal that really has none."], "caution": "The crystal's structure or ground state is in some doubt; see the notes after the results.", "values": {"neel_temperature_K": 37, "mean_field_temperature_K": 45, "curie_weiss_temperature_K": -17, "model_keeps_the_order": true, "magnon_bandwidth_meV": 29, "fastest_magnon_speed_km_per_s": 12, "mean_spins_with_what_they_induce_μB": {"Ir": 1.0}, "chief_couplings": [{"pair": "Ir–Ir", "distance_Å": 5.43, "neighbours": 2, "spins": "opposed", "J_meV": -0.26}, {"pair": "Ir–Ir", "distance_Å": 5.49, "neighbours": 4, "spins": "parallel", "J_meV": 0.83}, {"pair": "Ir–Ir", "distance_Å": 5.55, "neighbours": 4, "spins": "opposed", "J_meV": -1.01}, {"pair": "Ir–Ir", "distance_Å": 5.68, "neighbours": 2, "spins": "parallel", "J_meV": 0.19}, {"pair": "Ir–Ir", "distance_Å": 7.76, "neighbours": 2, "spins": "opposed", "J_meV": -0.6}, {"pair": "Ir–Ir", "distance_Å": 7.86, "neighbours": 2, "spins": "opposed", "J_meV": -1.14}]}, "structure": {"cell": {"a": 5.426, "b": 5.683, "c": 9.392, "beta": 124.32}, "sites": [["Ca", "4e", 0.2683, 0.058, 0.7505], ["Sn", "2a", 0, 0, 0], ["Ir", "2d", 0.5, 0, 0.5], ["O", "4e", 0.151, 0.0404, 0.2556], ["O", "4e", 0.2527, 0.6973, 0.0524], ["O", "4e", 0.3595, 0.1982, 0.0538]], "relaxed_in": "r²SCAN", "starting_structure": "a calculated one from the Alexandria database"}, "ground_state": {"method": "r²SCAN", "program": "dft", "energy_above_hull_meV_per_atom": 57, "magnetic_order": "antiferromagnetic"}, "notes_on_the_results": {"notes": ["They are fitted to E = −Σ J e·e over pairs of unit vectors, so a positive J favours parallel spins. There are 7 couplings, out to 9.4 Å, which take in those of longer bonds. Of the couplings, 1 is too small to tell from none, and taken as none. The fit has no separate term for 2 bonds within that reach, the shortest at 7.86 Å, so their couplings are either missing or taken in by others. The fit misses the energies by 0.08 meV per spin, where those energies span 8.1 meV per spin. So large a misfit could hide weak couplings that matter, so the results are rough.", "All of one atom's couplings add up to: Ir +11.7 meV. In such a sum each counts as positive where it favours this order. In the model, parallel spins lie 8.1 meV per spin above this order, with the structure held.", "In the model this order is stable against every small turn, so no spiral, canting or other order lies lower.", "The remaining notes are on the crystal's structure and ground state.", "The ground state's band edges weren't searched for again with spin–orbit coupling, so its gap with that may be too wide.", "Without a U, the gap in r²SCAN of a compound with moments on an open d shell can be several times too narrow."]}, "run_times": {"this_property": ["r²SCAN single point, 18 runs (spin-polarised): from 10 s (20 atoms, 72 k-points) to 35 s (40 atoms, 54 k-points) on 16 vCPUs (AMD EPYC), summing to 6.4 min.", "UppASD, classical Heisenberg Monte Carlo temperature scan with the model's ground state and spin waves (4 spins and 32 couplings per cell, supercells of some thousands of spins): 31 s on 16 vCPUs (AMD EPYC).", "Together these used 1.9 vCPU-hours."]}}